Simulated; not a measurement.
{"formula": "BP", "space_group": "F-43m", "property": "a dopant's or impurity's charge states, levels and formation energy", "of": {"defect": "Bi on P's site"}, "series": ["Guests on P's site in BP (F-43m)", "Bi on P's site in different crystals"], "results": {"r²SCAN": {"method": {"name": "r²SCAN supercell at one k-point, searched from several starting structures in PBEsol, corrected for its size, and set against HSE06's band edges, with the energies of the states that are stable or nearly so from a larger supercell of 128 atoms at four k-points", "program": "VASP 6.6.1 for the supercells and the alignment of the band edges, and our DFT code for the host's permittivities, gap in HSE06 and competing phases, with our own scripts for the search, the relaxations and the size correction", "known_error": "As it's run here, against 16 measured levels of s and p elements on a site (12 in Si or Ge), this method was 0.09 eV off on average, or 7% of the gap (34% at worst), where guessing mid-gap is 31% off. That passed our mark. It gave no value for 2 more. The tests of the method as it's run here weren't blind: the calculation, and our rules for which values count, were refined after results on those cases had been seen, though nothing was fitted to them. Formation energies were checked only for 8 interstitial 3d metals in Si, and were 0.43 eV (16%) from measured ones on average, and mostly too low.", "formation_energies": "They are VASP's, all lowered by 0.14 eV, which is our DFT code's difference from it on single points at a charge of 0, each with its own elements. That is because VASP's PAW files here are lighter."}, "values": {"host_band_gap_in_HSE06_eV": 1.96, "stable_charges": [0], "transition_levels": [], "formation_energy_with_fermi_level_at_valence_band_top_eV": {"+1": 3.63, "0": 3.48}, "formation_energy_with_fermi_level_in_mid_gap_eV": 3.48, "growth_for_these_energies": {"favours_the_defect": "most", "chemical_potentials_from_elements_at_0_K_eV": {"Bi": 0.0, "P": -0.7}, "in_equilibrium_with": ["elemental Bi", "solid B₆P from the Materials Project"]}}, "bader_charges": {"method": "Bader's partition of r²SCAN's density in our DFT code, on VASP's structures and spins, in units of e. They are usually much smaller than formal charges.", "by_the_cell's_charge": {"0": {"guest": 0.38, "atom_that_it_replaces": -0.68, "nearest_neighbours": [{"element": "B", "count": 4, "mean_charge": 0.54, "in_the_perfect_crystal": 0.68}]}}}, "second_code": {"method": "Our DFT code repeated the stable states in r²SCAN as single points on VASP's structures and spins, with its own PAW files and its own energies of the elements. It then searched each for a lower electronic state, with the spin free and the atoms held. The structures, the band edges, any change in a larger supercell and any hydrogen-like estimate are taken from the first calculation, so those aren't checked.", "formation_energy_from_the_elements_in_mid_gap": {"VASP_eV": 4.32, "dft_eV": 4.18, "difference_as_percent": -3.1}, "search_by_charge": {"0": "It found no state more than 0.05 eV lower."}}}, "HSE06": {"method": {"name": "HSE06 supercell at one k-point, with the atoms relaxed from where r²SCAN left them after a search in PBEsol, and corrected for its size, with r²SCAN's changes of energy in a larger supercell of 128 atoms at four k-points", "program": "Our DFT code, after the semilocal runs in VASP 6.6.1, with our own scripts for the search, the relaxations and the size correction", "known_error": "As it's run here, against 18 measured levels of s and p elements on a site (13 in Si or Ge), this method was 0.08 eV off on average, or 9% of the gap (36% at worst), and mostly too high, where guessing mid-gap is 32% off. That passed our mark. The tests of the method as it's run here weren't blind: the calculation, and our rules for which values count, were refined after results on those cases had been seen, though nothing was fitted to them."}, "values": {"host_band_gap_eV": 1.96, "stable_charges": [0], "transition_levels": []}}, "DD-RSH-CAM": {"method": {"name": "DD-RSH-CAM supercell at one k-point, with the atoms relaxed from where r²SCAN left them after a search in PBEsol, and corrected for its size, with r²SCAN's changes of energy in a larger supercell of 128 atoms at four k-points", "program": "Our DFT code, after the semilocal runs in VASP 6.6.1, with our own scripts for the search, the relaxations and the size correction", "known_error": "As it's run here, against 16 measured levels of s and p elements on a site (13 in Si or Ge), this method was 0.10 eV off on average, or 10% of the gap (42% at worst), and mostly too high, where guessing mid-gap is 31% off. That passed our mark. It gave no value for 2 more. The tests of the method as it's run here weren't blind: the calculation, and our rules for which values count, were refined after results on those cases had been seen, though nothing was fitted to them."}, "values": {"stable_charges": null, "transition_levels": null}}}, "formation_energy_from_the_elements_in_mid_gap": {"about": "The guest comes from its element at 0 K, and any atom that it replaces returns to its own, so no compound limits their chemical potentials. The Fermi level is in the middle of HSE06's gap, and each method has its own lowest charge there. The elements have r²SCAN's structures and magnetic orders in each method, but for weak moments and moves worth under 0.05 eV, and any change that r²SCAN found in a larger supercell is added in each. Unless it's noted otherwise, the r²SCAN and rev-vdW-DF2 values are VASP's, shifted by our DFT code's difference from it on single points in r²SCAN. The HSE06 value comes from the same code and supercells as its levels, with no dispersion forces. The rev-vdW-DF2 value comes from single points in VASP on r²SCAN's structures and spins, at each charge within 0.5 eV of the lowest in r²SCAN. HSE06's and rev-vdW-DF2's formation energies haven't been checked against measurements.", "r²SCAN": {"program": "VASP, shifted towards our DFT code", "charge": 0, "energy_eV": 4.18}, "HSE06": {"program": "our DFT code", "charge": 0, "energy_eV": 4.04, "by_charge_with_fermi_level_at_valence_band_top_eV": {"0": 4.04}}, "rev-vdW-DF2": {"program": "VASP, shifted towards our DFT code", "charge": 0, "energy_eV": 4.1}, "agreement": {"on_the_sign": "they agree", "spread_eV": 0.14, "spread_as_percent_of_the_mean_size": 3}}, "explaining_quantities": {"about": "These are for the first supercell, and the charges that came out stable, except those whose energy is only an estimate. Each functional relaxes from the last one's structure, and stops once it's predicted to gain under 8 meV more (16 in r²SCAN, after its first step), so distances may be a few hundredths of an Å off its own minimum, or still the last one's. One k-point can split bonds that should be equal, by as much as 6% for a soft centre in a narrow gap, and so a splitting of that size doesn't show a real distortion. A guest's move off its site may be false too. Orbitals are Kohn–Sham ones at the supercell's one k-point, which misses the band edges, and count from that functional's own valence-band top with no correction for the cell's charge, so they aren't transition levels. The nearest atoms needn't all be bonded.", "host_band_edges_on_r²SCAN's_structure_with_the_mean_potentials_aligned": {"r²SCAN": {"valence_band_top_eV": 0.0, "conduction_band_bottom_eV": 1.44}, "HSE06": {"valence_band_top_eV": -0.38, "conduction_band_bottom_eV": 1.58}}, "host_static_permittivity_in_r²SCAN_principal_values": [8.8, 8.8, 8.8], "r²SCAN": {"moments_and_shares": "within VASP's atomic spheres", "nearest_atoms_of_the_replaced_atom_Å": {"B": [1.96, 1.96, 1.97, 1.97]}, "by_charge": {"0": {"no_atom_moved_in_this_functional": true, "nearest_atoms_Å": {"B": [2.2, 2.2, 2.21, 2.21]}, "guest_off_its_site_Å": 0.02, "largest_move_of_a_host_atom_Å": 0.26, "the_cell's_moment_μB": 0, "highest_filled_orbital": {"eV": -0.11, "percent_on_the_guest": 14}, "lowest_empty_orbital": {"eV": 1.96, "percent_on_the_guest": 4}}}}, "HSE06": {"moments_and_shares": "Hirshfeld's and Voronoi's, in our DFT code", "nearest_atoms_of_the_replaced_atom_Å": {"B": [1.96, 1.96, 1.97, 1.97]}, "by_charge": {"0": {"nearest_atoms_Å": {"B": [2.18, 2.18, 2.19, 2.19]}, "guest_off_its_site_Å": 0.02, "largest_move_of_a_host_atom_Å": 0.23, "the_cell's_moment_μB": 0, "highest_filled_orbital": {"eV": -0.23, "percent_on_the_guest": 6}, "lowest_empty_orbital": {"eV": 2.51, "percent_on_the_guest": 1}}}}, "DD-RSH-CAM": {"moments_and_shares": "Hirshfeld's and Voronoi's, in our DFT code", "nearest_atoms_of_the_replaced_atom_Å": {"B": [1.96, 1.96, 1.97, 1.97]}, "by_charge": {"+1": {"is_settled": false, "nearest_atoms_Å": {"B": [2.19, 2.19, 2.22, 2.23]}, "guest_off_its_site_Å": 0.03, "largest_move_of_a_host_atom_Å": 0.25, "the_cell's_moment_μB": 1, "moment_on_the_guest_μB": 0.1, "highest_filled_orbital": {"eV": -0.17, "percent_on_the_guest": 6}, "lowest_empty_orbital": {"eV": 0.52, "percent_on_the_guest": 8}}, "0": {"is_settled": false, "nearest_atoms_Å": {"B": [2.18, 2.18, 2.2, 2.2]}, "guest_off_its_site_Å": 0.02, "largest_move_of_a_host_atom_Å": 0.24, "the_cell's_moment_μB": 0, "highest_filled_orbital": {"eV": -0.21, "percent_on_the_guest": 6}, "lowest_empty_orbital": {"eV": 2.48, "percent_on_the_guest": 1}}}}}, "structure": {"host": {"relaxed_in": "r²SCAN", "relaxed_by": "our DFT code", "cell": {"a": 4.536}, "sites": [["B", "4a", 0, 0, 0], ["P", "4c", 0.25, 0.25, 0.25]], "starting_structure": "a measured one from the Crystallography Open Database"}, "defect_in_r²SCAN": {"supercell_vectors_Å": [[-6.804, 0.0, 6.804], [0.0, 6.804, 6.804], [-6.804, 6.804, 0.0]], "the_16_nearest_atoms_from_the_guest_by_charge_Å": {"0": [["B", -1.26, -1.26, -1.29], ["B", 1.26, 1.27, -1.29], ["B", -1.28, 1.29, 1.26], ["B", 1.28, -1.29, 1.26], ["P", -0.01, 2.3, 2.27], ["P", -2.3, 0.02, 2.27], ["P", 2.3, -0.02, 2.27], ["P", 0.01, -2.3, 2.27], ["P", -2.29, 2.29, -0.02], ["P", 2.29, -2.29, -0.02], ["P", -2.29, -2.29, -0.04], ["P", 2.29, 2.29, -0.04], ["P", -2.29, -0.01, -2.31], ["P", 2.29, 0.01, -2.31], ["P", 0.0, 2.29, -2.31], ["P", 0.0, -2.29, -2.31]]}}}, "notes": {"on all the methods": ["Charges from +2 to −2 were calculated, in a supercell of 54 atoms whose images lie 9.6 Å apart. There, at one mean-value k-point, away from Γ, VASP relaxed 25 defect structures with PBEsol, and then, with r²SCAN, the best at each charge that the defect held. A relaxation stops, often at its first step in the second functional, once it is predicted to gain under 4 meV more in the first or 8 meV in the second (16 after its first step), and that gain is counted. One that runs out of steps may have up to 50 meV left. The size correction (after Kumagai and Oba) uses a static permittivity of 8.8. Of the structures in PBEsol, 8 began from random distortions, at charges of +1 and 0. Where PBEsol left other forms near the best there, the lowest few were relaxed in r²SCAN too. That stage found no clearly lower state that is counted.", "An electron that might trap itself beside it wasn't sought.", "Every value leaves out spin–orbit coupling, which in r²SCAN hardly changes the host's gap.", "The host was relaxed with its symmetry kept. On a coarser k-mesh that both codes took, VASP's gap with the supercell's PAW files differs from our DFT code's in HSE06 by −0.009 eV (−0.5%), and in DD-RSH-CAM by +0.012 eV (+0.6%).", "DD-RSH-CAM's share of exact exchange comes from the electronic permittivity in r²SCAN, and wasn't made self-consistent. Fitted to the screening in the random-phase approximation on r²SCAN's bands, its inverse range is 1.42 Å⁻¹.", "The search can still miss a lower structure. In 91 settled defects of a random sample, twelve further random starting structures at each charge that they held lowered the least energy at some Fermi level by over 0.1 eV in 11, in r²SCAN's first supercell. The median of those falls was 0.4 eV (17% of the gap), and the largest 1.9 eV. Counting unstable charges too, 27 of 424 states fell by over 0.1 eV. This record's values include no such further random structures.", "To scale any error here, 0.1 eV is 5.1% of this crystal's gap in HSE06. The tests and other runs of ours that the methods' notes cite mostly used earlier builds of the programs."], "on r²SCAN": ["Aligned by the mean electrostatic potential, HSE06's valence-band top lies 0.38 eV below r²SCAN's, and its conduction-band bottom 0.14 eV above r²SCAN's, whose gap is 1.44 eV with the supercell's settings. Unless it is said below, a deep level stays put while those edges move, so its depth changes by that edge's shift.", "With r²SCAN, VASP also relaxed the states that are stable or nearly so in a larger supercell, of 128 atoms whose images lie 12.8 Å apart, and corrected them likewise. That changed their energies by −0.25 eV at +1 and −0.21 eV at 0. In that cell they and the perfect crystal were last relaxed with four k-points in place of one, which by itself changed their energies by up to 0.01 eV, except that a state with a trapped or a widely spread carrier kept one, and takes that change from a state without it. The results include those changes, while the structures are the first cell's. Any other charge takes the change of the nearest one that was repeated. Counting from the valence-band top, the first cell alone gave no level in the gap. A still larger cell might move the formation energy by up to as much again, either way.", "The defect is neutral at every Fermi level, with no level in the gap. No positive state was found to be stable in the gap (though the crossing (+1/0) lies only 0.15 eV inside the valence band).", "At a charge of 0, it has 4 B at 2.21 Å, where P had 4 B at 1.96 Å.", "Spin–orbit coupling is left out, and could move a level in the 6p shell of Bi by half an eV or more, though hardly one in its 6s shell.", "The supercell's shape and volume were held, and the strain around this Bi reaches its images, so the formation energies may be too high or too low.", "At a charge of +2 and +1, where it isn't stable, the last carriers may be the band's own, which only so small a cell holds near the defect.", "The chemical potentials rest on energies at 0 K in r²SCAN, by our DFT code, of the elements, the host and any competing phases, each relaxed within its symmetry and searched for lower magnetic states in small cells. Those phases were picked from lists of known and predicted crystals by earlier calculations and learned potentials' estimates, so one may have been missed. Unmeasured cells that seem to be only the host with a little of the guest weren't counted.", "Only the nearest neighbours are listed, so longer bonds may be left out."], "on HSE06": ["Our DFT code then relaxed the perfect cell and three of the defect's structures in HSE06, on the same lattice. The perfect cell's atoms hardly moved. The valence-band top is the perfect cell's highest level, moved by HSE06's step from its k-point to the true top, and the gap of 2.0 eV is HSE06's by our DFT code.", "At each structure's end our DFT code searched for a lower electronic state, with the net spin free. The atoms were held in that search, so it can miss a state that is lower only once they have moved. For the states that count it found none more than 0.03 eV lower.", "With r²SCAN, VASP also relaxed the states that are stable or nearly so in a larger supercell, of 128 atoms whose images lie 12.8 Å apart, and corrected them likewise. That changed their energies by −0.25 eV at +1 and −0.21 eV at 0. In that cell they and the perfect crystal were last relaxed with four k-points in place of one, which by itself changed their energies by up to 0.01 eV, except that a state with a trapped or a widely spread carrier kept one, and takes that change from a state without it. HSE06 wasn't run in that cell, and its energies at those charges are given the same changes. Any other charge takes the change of the nearest one that was repeated.", "The defect is neutral at every Fermi level, with no level found in the gap. No positive state was found to be stable in the gap (though the crossing (+1/0) lies only 0.06 eV inside the valence band). No negative state was found to be stable in the gap.", "Counting from the valence-band top, the study from r²SCAN's energies, in the same gap, has no level in the gap.", "At a charge of 0, it has 4 B at 2.18 Å, where P had 4 B at 1.96 Å.", "The defect's own relaxation in HSE06 gained 0.01 eV at +2, 0.01 eV at +1 and 0.01 eV at 0.", "Spin–orbit coupling is left out, and could move a level in the 6p shell of Bi by half an eV or more, though hardly one in its 6s shell.", "Only the nearest neighbours are listed, so longer bonds may be left out."], "on DD-RSH-CAM": ["Our DFT code then relaxed the perfect cell and three of the defect's structures in DD-RSH-CAM, on the same lattice. The perfect cell's atoms hardly moved. The valence-band top is the perfect cell's highest level, moved by DD-RSH-CAM's step from its k-point to the true top, and the gap of 2.0 eV is DD-RSH-CAM's by our DFT code. DD-RSH-CAM's share of exact exchange falls from 100% at short range to 11% at long range, which is the inverse of the crystal's electronic permittivity, and is half way between at 0.3 Å.", "At each structure's end our DFT code searched for a lower electronic state, with the net spin free. The atoms were held in that search, so it can miss a state that is lower only once they have moved. For the states that count it found none more than 0.03 eV lower.", "With r²SCAN, VASP also relaxed the states that are stable or nearly so in a larger supercell, of 128 atoms whose images lie 12.8 Å apart, and corrected them likewise. That changed their energies by −0.25 eV at +1 and −0.21 eV at 0. In that cell they and the perfect crystal were last relaxed with four k-points in place of one, which by itself changed their energies by up to 0.01 eV, except that a state with a trapped or a widely spread carrier kept one, and takes that change from a state without it. DD-RSH-CAM wasn't run in that cell, and its energies at those charges are given the same changes. Any other charge takes the change of the nearest one that was repeated.", "Its levels in DD-RSH-CAM aren't settled, since at a charge of +1 a carrier has a wide orbital, which in so small a cell gains up to 0.2 eV too much by exchange with itself.", "Counting from the valence-band top, the study from r²SCAN's energies, in HSE06's gap of 2.0 eV, has no level in the gap.", "These further numbers aren't settled. By DD-RSH-CAM's own states, at +2, +1 and 0, (+1/0) lies 0.03 eV above the valence-band top. The energy of so spread a hole depends on the cell. At its one k-point, the perfect crystal's highest filled level lies 0.37 eV below the valence-band top, and the hole gains up to 0.25 eV by exchange with itself."]}, "run_times": ["HSE06 single point, with a search for lower states, in our DFT code (54 atoms): 39 s on 8 vCPUs (AMD EPYC).", "HSE06 relaxation, with a search for lower states, in our DFT code, 4 runs (54 atoms): 28 to 326 s each on 8 vCPUs (AMD EPYC, Intel Xeon).", "HSE06 band edges of the host in our DFT code (2 atoms): 4 s on 16 vCPUs (AMD EPYC).", "DD-RSH-CAM single point, with a search for lower states, in our DFT code (54 atoms): 41 s on 8 vCPUs (AMD EPYC).", "DD-RSH-CAM relaxation, with a search for lower states, in our DFT code, 4 runs (54 atoms): 19 to 170 s each on 8 vCPUs (AMD EPYC, Intel Xeon).", "DD-RSH-CAM band edges of the host in our DFT code (2 atoms): 5 s on 16 vCPUs (AMD EPYC).", "HSE06 single point of a reference in our DFT code, 2 runs (2 to 4 atoms): 9 to 16 s each on 8 vCPUs (AMD EPYC).", "r²SCAN single point, with a search for lower states, in our DFT code, 2 runs (54 atoms): 22 to 40 s each on 8 vCPUs (AMD EPYC, Intel Xeon).", "r²SCAN single point of a reference in our DFT code, 2 runs (2 to 4 atoms): 3 to 4 s each on 8 vCPUs (AMD EPYC)."]}